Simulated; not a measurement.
{"material": "amorphous SiO₂/largely crystalline HfO₂ with an oxide layer of 75% Pb and 25% Ta", "family": "dipole layers between amorphous silica and largely crystalline hafnia", "design": {"dopant": "Pb", "codopant": "Ta", "share": 25}, "added_cations_1e14_per_cm2": {"Pb": 5.44, "Ta": 1.81}, "method": "Learned potentials made this structure. NEP89 quenched the two films, and PET-MAD relaxed them, and then, with every mass set to 25 u, melted the middle of the stack at 5000 K, held it at 3200 K for 4.5 ps, cooled it to 1400 K in 9 ps and then to 100 K, and relaxed it. r²SCAN at 500 eV (PAW, Γ point, dipole correction) then relaxed it for up to 12 steps, towards 0.12 eV/Å. Atoms tagged 0 stayed where the potentials put them, and those tagged 2 moved as one body. The undoped stacks' and crystalline oxides' values were calculated beforehand in the DFT code, with the same PAW files. A threshold shift is the vacuum step of a blank, which is the same stack with a layer of HfO₂, less this stack's.", "check_against_measurements": "This method missed its check: for six elements, differences between mean shifts were 0.32 V off, where 0.25 was allowed and predicting no change gives 0.44. That supports a large change's direction, and not its size. The other quantities are unchecked. No measured shift was compared for Pb.", "limits": "There is no silicon channel, gate metal or fixed charge, and the layer was put at the interface by hand. The potentials have no explicit long-range electrostatics. PET-MAD's energies favour large dipoles more than r²SCAN's do, so it probably exaggerates differences between layers. The slab's free faces can set its gap. The melt's height is fixed by an assumed volume for each oxide, which the added thickness mostly repeats.", "note": "This is one small glass. Its step scatters from glass to glass by 0.6 to 1.2 V, depending on the layer, so only the mean of many is a prediction. A state's shares are as the DFT code divides it among the atoms, and another division would give other shares.", "zero_of_the_shifts": "The blank only adds HfO₂ to HfO₂, which should shift nothing, yet its vacuum step lies 0.26 ± 0.05 V from that of the stack with no layer, for an unknown cause. So the zero of these shifts is unsure by about that much, and those from the blank were mostly more negative than the measured ones.", "threshold_shift_of_all_cells_V": {"mean": -0.718, "standard_error": 0.073, "cells": 128, "mean_from_the_stack_with_no_layer": -0.453}, "r2SCAN": {"vacuum_step_hafnia_less_silica_eV": -1.132, "slab_gap_eV": 3.135, "highest_filled_state_shares": {"Si": 0.04, "O": 0.81, "Hf": 0.0, "Ta": 0.0, "Pb": 0.15}, "lowest_empty_state_shares": {"Si": 0.03, "O": 0.37, "Hf": 0.0, "Ta": 0.0, "Pb": 0.6}, "threshold_shift_V": -0.376, "largest_force_left_eV_per_angstrom": 0.103, "dopants": {"Pb": {"effective_coordination_number": 3.83, "oxygen_bond_angstrom": 2.39, "share_of_its_oxygens_on_Si": 0.63, "share_of_its_oxygens_on_Hf": 0.37}, "Ta": {"effective_coordination_number": 4.36, "oxygen_bond_angstrom": 1.896, "share_of_its_oxygens_on_Si": 0.4, "share_of_its_oxygens_on_Hf": 0.6}}, "Si_O_Si_bridges": 42, "oxygens_on_one_Si": 12, "O_O_bonds": 0}, "structure_from_the_learned_potentials": {"cell_angstrom": [10.5, 10.5, 30.0], "elements": "Si O O O O O O Si O Si O O Si O Si Si O O O O O O O Si O Si Si Si O Si O O Si O Si O O O Si Si O O O O O O Si Si O O O O O O Si Si O O O O O Si Si O O O O Si O Si O Si O Hf Hf O Hf Hf Hf O O Hf Hf O O Hf Hf O Hf O O O O O O O Hf O Hf Hf O O O Hf O O O O O O Hf O O Hf O O O Hf O O O Hf O O O Hf O Hf O O O O O O O Hf Hf O Hf Hf O O O O O Ta O O O Pb O Pb Pb O O Pb O Pb Ta O Pb O O", "tags": "0001010101010001011001101010100111000001011010011110001100101100101111101222212122212212112121222111122122112211111112222221122111212121122121111111111111111111111", "positions_angstrom": [[4.192, 7.309, 6.41], [10.113, 2.678, 7.086], [5.676, 0.878, 5.288], [4.548, 4.717, 12.109], [7.445, 2.252, 6.793], [2.52, 5.319, 10.636], [2.158, 2.069, 6.564], [7.631, 0.179, 12.709], [2.629, 6.923, 6.182], [1.625, 2.619, 12.876], [1.363, 6.406, 8.51], [4.026, 3.283, 9.909], [7.486, 5.762, 8.744], [6.693, 7.176, 8.631], [5.198, 10.013, 6.107], [8.543, 0.292, 9.914], [8.448, 8.192, 6.543], [7.846, 5.357, 10.288], [9.198, 10.249, 12.966], [10.499, 6.681, 6.143], [5.989, 3.708, 5.42], [4.572, 4.093, 14.736], [0.885, 7.337, 10.806], [3.377, 1.341, 7.36], [1.333, 9.754, 12.082], [1.363, 6.176, 6.883], [7.89, 3.156, 13.209], [5.959, 2.256, 6.17], [3.825, 6.602, 16.223], [1.162, 3.162, 7.246], [6.44, 9.789, 7.128], [9.511, 5.702, 12.598], [1.129, 5.945, 10.056], [10.048, 0.215, 10.578], [8.837, 1.728, 7.391], [5.156, 6.067, 6.05], [8.263, 9.516, 8.946], [6.666, 4.734, 7.79], [5.213, 7.354, 9.248], [0.28, 5.512, 13.657], [4.788, 8.552, 5.504], [5.594, 8.441, 15.749], [4.933, 5.772, 9.706], [4.737, 2.256, 7.27], [6.793, 4.337, 13.394], [1.644, 3.34, 8.802], [6.424, 5.077, 6.196], [5.28, 4.904, 13.555], [0.322, 1.636, 12.888], [4.132, 2.885, 17.227], [1.082, 4.144, 13.174], [8.926, 6.031, 8.061], [8.643, 1.626, 8.998], [3.774, 10.405, 6.776], [4.49, 7.486, 15.055], [9.104, 4.881, 11.239], [4.245, 7.67, 8.007], [7.83, 5.786, 5.695], [4.846, 8.322, 10.442], [1.404, 4.589, 6.559], [1.287, 6.766, 13.7], [0.047, 0.217, 12.188], [8.938, 6.659, 6.55], [8.978, 0.225, 6.778], [8.668, 3.409, 11.8], [2.813, 1.052, 8.857], [10.424, 4.885, 10.29], [2.62, 2.473, 9.785], [2.07, 2.35, 11.278], [4.053, 4.768, 10.575], [7.454, 0.259, 11.085], [8.029, 9.513, 7.336], [7.555, 6.995, 20.428], [9.536, 1.531, 24.285], [4.288, 9.364, 23.184], [0.789, 7.925, 24.709], [6.037, 1.529, 24.286], [0.563, 3.161, 19.273], [9.536, 6.78, 24.284], [4.295, 9.567, 21.117], [2.538, 8.248, 22.892], [7.786, 9.367, 23.188], [2.537, 6.777, 24.281], [4.311, 4.271, 21.034], [0.784, 5.485, 24.651], [0.787, 4.114, 23.183], [9.468, 5.829, 20.559], [7.782, 5.487, 24.658], [2.561, 0.029, 20.526], [0.79, 9.525, 21.085], [7.788, 2.679, 24.712], [9.661, 9.623, 19.024], [6.037, 3.0, 22.896], [7.998, 2.731, 17.262], [7.788, 7.929, 24.712], [4.286, 7.926, 24.71], [7.786, 4.117, 23.186], [0.75, 6.841, 20.705], [7.934, 8.559, 19.135], [5.856, 0.243, 20.509], [7.839, 9.916, 20.962], [2.537, 2.997, 22.891], [4.285, 2.676, 24.71], [9.372, 6.95, 16.583], [7.782, 0.238, 24.66], [9.525, 0.278, 22.701], [6.175, 9.53, 19.014], [7.772, 8.104, 17.186], [0.789, 2.676, 24.709], [2.532, 0.273, 22.699], [2.51, 5.621, 20.471], [7.768, 4.427, 21.043], [4.297, 6.751, 20.375], [4.436, 3.104, 19.148], [2.378, 9.418, 18.897], [8.983, 8.046, 14.959], [8.319, 5.25, 16.814], [0.788, 9.364, 23.184], [9.536, 8.252, 22.896], [6.032, 0.277, 22.7], [0.784, 0.235, 24.653], [4.287, 4.115, 23.183], [2.534, 5.523, 22.699], [1.091, 1.414, 20.123], [9.195, 2.081, 19.812], [6.037, 6.778, 24.285], [6.031, 5.526, 22.698], [5.942, 5.702, 20.651], [3.993, 1.331, 19.978], [9.492, 7.059, 18.81], [4.287, 0.235, 24.656], [9.501, 4.497, 19.086], [6.038, 8.25, 22.897], [6.325, 2.048, 19.726], [9.525, 5.527, 22.699], [7.726, 3.352, 19.141], [9.75, 0.347, 20.586], [9.537, 3.002, 22.896], [2.537, 1.528, 24.283], [0.852, 8.068, 18.981], [4.287, 5.484, 24.655], [3.446, 8.482, 14.311], [5.993, 4.559, 18.976], [0.702, 4.32, 21.014], [7.707, 0.159, 15.983], [9.218, 3.714, 16.262], [7.208, 1.685, 13.188], [0.623, 7.866, 16.94], [2.702, 2.183, 13.949], [1.141, 8.778, 14.747], [5.177, 6.511, 13.883], [3.249, 7.693, 12.144], [4.59, 1.863, 15.148], [2.498, 3.951, 19.169], [2.257, 6.621, 18.732], [1.38, 9.206, 9.79], [6.79, 9.596, 13.52], [2.766, 4.595, 16.211], [7.379, 9.072, 15.348], [10.251, 5.357, 15.223], [4.188, 7.939, 18.252], [0.293, 3.192, 17.202], [8.877, 3.145, 14.491]]}, "structure_after_r2SCAN": {"cell_angstrom": [10.5, 10.5, 30.0], "elements": "Si O O O O O O Si O Si O O Si O Si Si O O O O O O O Si O Si Si Si O Si O O Si O Si O O O Si Si O O O O O O Si Si O O O O O O Si Si O O O O O Si Si O O O O Si O Si O Si O Hf Hf O Hf Hf Hf O O Hf Hf O O Hf Hf O Hf O O O O O O O Hf O Hf Hf O O O Hf O O O O O O Hf O O Hf O O O Hf O O O Hf O O O Hf O Hf O O O O O O O Hf Hf O Hf Hf O O O O O Ta O O O Pb O Pb Pb O O Pb O Pb Ta O Pb O O", "tags": "0001010101010001011001101010100111000001011010011110001100101100101111101222212122212212112121222111122122112211111112222221122111212121122121111111111111111111111", "positions_angstrom": [[4.192, 7.309, 6.41], [10.113, 2.678, 7.086], [5.676, 0.878, 5.288], [4.514, 4.692, 12.073], [7.445, 2.252, 6.793], [2.482, 5.298, 10.627], [2.158, 2.069, 6.564], [7.54, 0.098, 12.662], [2.629, 6.923, 6.182], [1.606, 2.52, 12.845], [1.363, 6.406, 8.51], [4.01, 3.277, 9.89], [7.486, 5.762, 8.744], [6.693, 7.176, 8.631], [5.198, 10.013, 6.107], [8.523, 0.293, 9.907], [8.448, 8.192, 6.543], [7.824, 5.325, 10.278], [9.111, 10.206, 12.942], [10.499, 6.681, 6.143], [5.989, 3.708, 5.42], [4.577, 3.953, 14.656], [0.787, 7.281, 10.797], [3.377, 1.341, 7.36], [1.254, 9.67, 12.083], [1.363, 6.176, 6.883], [7.821, 3.044, 13.109], [5.959, 2.256, 6.17], [3.797, 6.417, 16.148], [1.162, 3.162, 7.246], [6.44, 9.789, 7.128], [9.462, 5.549, 12.576], [1.084, 5.904, 10.042], [10.014, 0.188, 10.583], [8.837, 1.728, 7.391], [5.156, 6.067, 6.05], [8.263, 9.516, 8.946], [6.666, 4.734, 7.79], [5.213, 7.354, 9.248], [0.243, 5.37, 13.61], [4.788, 8.552, 5.504], [5.492, 8.376, 15.692], [4.9, 5.771, 9.682], [4.737, 2.256, 7.27], [6.782, 4.269, 13.304], [1.644, 3.34, 8.802], [6.424, 5.077, 6.196], [5.269, 4.819, 13.508], [0.29, 1.563, 12.867], [4.027, 2.64, 17.068], [1.085, 4.05, 13.101], [8.926, 6.031, 8.061], [8.643, 1.626, 8.998], [3.774, 10.405, 6.776], [4.43, 7.363, 15.017], [9.07, 4.776, 11.193], [4.245, 7.67, 8.007], [7.83, 5.786, 5.695], [4.867, 8.313, 10.452], [1.404, 4.589, 6.559], [1.222, 6.637, 13.658], [-0.017, 0.147, 12.191], [8.938, 6.659, 6.55], [8.978, 0.225, 6.778], [8.608, 3.287, 11.7], [2.813, 1.052, 8.857], [10.394, 4.816, 10.248], [2.615, 2.455, 9.776], [2.074, 2.264, 11.262], [4.021, 4.762, 10.545], [7.402, 0.232, 11.04], [8.029, 9.513, 7.336], [7.41, 6.711, 20.256], [9.4, 1.249, 24.114], [4.153, 9.082, 23.013], [0.654, 7.643, 24.537], [5.901, 1.247, 24.114], [0.443, 2.879, 19.117], [9.4, 6.498, 24.113], [4.162, 9.289, 20.94], [2.402, 7.966, 22.72], [7.65, 9.085, 23.016], [2.402, 6.495, 24.11], [4.189, 3.97, 20.871], [0.648, 5.203, 24.48], [0.652, 3.832, 23.011], [9.334, 5.546, 20.389], [7.646, 5.205, 24.486], [2.433, -0.239, 20.356], [0.661, 9.238, 20.909], [7.652, 2.397, 24.54], [9.528, 9.363, 18.857], [5.902, 2.718, 22.725], [7.898, 2.475, 17.096], [7.653, 7.647, 24.541], [4.151, 7.644, 24.539], [7.65, 3.835, 23.014], [0.616, 6.556, 20.562], [7.807, 8.298, 18.987], [5.722, -0.03, 20.338], [7.709, 9.623, 20.8], [2.402, 2.715, 22.719], [4.149, 2.394, 24.539], [9.254, 6.709, 16.438], [7.647, -0.044, 24.489], [9.39, -0.004, 22.529], [6.065, 9.292, 18.834], [7.665, 7.87, 17.036], [0.654, 2.394, 24.538], [2.397, -0.009, 22.528], [2.376, 5.339, 20.312], [7.636, 4.144, 20.871], [4.16, 6.459, 20.269], [4.312, 2.828, 18.993], [2.244, 9.162, 18.724], [8.87, 7.797, 14.802], [8.194, 5.011, 16.664], [0.652, 9.082, 23.012], [9.4, 7.97, 22.725], [5.897, -0.005, 22.529], [0.648, -0.047, 24.481], [4.151, 3.833, 23.012], [2.398, 5.241, 22.527], [0.954, 1.128, 19.958], [9.068, 1.814, 19.66], [5.902, 6.495, 24.113], [5.896, 5.244, 22.527], [5.813, 5.415, 20.483], [3.869, 1.033, 19.767], [9.369, 6.794, 18.668], [4.152, -0.048, 24.484], [9.378, 4.226, 18.91], [5.902, 7.968, 22.725], [6.193, 1.775, 19.559], [9.389, 5.245, 22.528], [7.598, 3.068, 18.977], [9.623, 0.075, 20.416], [9.401, 2.72, 22.725], [2.402, 1.246, 24.112], [0.725, 7.8, 18.849], [4.151, 5.202, 24.483], [3.346, 8.317, 14.288], [5.863, 4.277, 18.809], [0.564, 4.035, 20.851], [7.775, -0.059, 15.843], [9.141, 3.488, 16.151], [7.075, 1.601, 13.129], [0.499, 7.628, 16.811], [2.653, 2.089, 13.949], [1.018, 8.616, 14.701], [5.179, 6.421, 13.86], [3.252, 7.638, 12.111], [4.584, 1.696, 15.032], [2.373, 3.676, 19.017], [2.142, 6.362, 18.593], [1.316, 9.148, 9.814], [6.704, 9.468, 13.413], [2.704, 4.392, 16.06], [7.313, 8.886, 15.227], [10.215, 5.148, 15.163], [4.078, 7.717, 18.168], [0.218, 2.919, 17.061], [8.831, 2.972, 14.365]]}, "run_times": ["melt and quench of 2 cells with the learned potential PET-MAD, 64 runs (163 atoms): 2,686 to 6,185 s each on 4 vCPUs (AMD EPYC).", "r²SCAN relaxation, 128 runs (163 atoms): 104 to 767 s each on 16 vCPUs (AMD EPYC, Intel Xeon).", "HSE06 single point, 4 runs (163 atoms): 394 to 766 s each on 16 vCPUs (AMD EPYC, Intel Xeon)."]}